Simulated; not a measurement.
{"formula": "In2S3", "space_group": "Cmc2_1", "property": "orbital make-up of the electronic states", "method": {"name": "r²SCAN+rVV10, with Löwdin's projections of the states", "program": "our DFT code", "known_error": "In our tests on 61 crystals, our DFT code and VASP agreed within 0.05 eV on a centre and 1 point on a share nine times in ten, but another choice of orbitals often changes a share by 10 to 60% of itself, and typically moves a centre by 0.1 eV, or by 0.3 for an early metal's d and 0.7 for a metal's p."}, "notes": ["Our DFT code projects the states on free atoms' orbitals, made orthogonal by Löwdin's method, and our own script averages over energy, so counts and shares are approximate.", "A shell's centre is the mean energy of the middle 80% of its filled states, over all its element's atoms, and its marks are the means around their 10% and 90% points. Its count includes its share of the bonds, so a formally empty shell has one too.", "Energies are from the valence-band top, and states are counted down to −17 eV. A shell may have gaps between its marks, so its centre is a mean and needn't be a level. Weight in a distant band can pull a mark far out, and the centre too.", "The shares of the highest filled and the lowest empty state are means over any states that are degenerate with them. Those within 0.3 eV can differ, since a flatter band nearby can outweigh that state.", "The rest of the states lies in shells that aren't named, such as most elements' outer s, or in no orbital, as between the atoms.", "These states are calculated without spin–orbit coupling, which would split In 5p.", "The remaining notes are on the crystal's structure and ground state.", "The gap in r²SCAN+rVV10 is typically 20 to 30% too narrow, by our tests."], "values": {"filled_shells": {"In 5s": {"electrons_per_atom": 0.9, "centre_eV": -5.75, "lower_mark_eV": -12.4, "upper_mark_eV": -3.2}, "In 5p": {"electrons_per_atom": 1.5, "centre_eV": null, "lower_mark_eV": null, "upper_mark_eV": -1.3}, "S 3p": {"electrons_per_atom": 4.6, "centre_eV": -1.98, "lower_mark_eV": -4.8, "upper_mark_eV": -0.4}}, "shares_within_0.3_eV_of_the_valence_band_top_percent": {"S 3p": 95, "In 5p": 1, "the rest": 3}, "shares_within_0.3_eV_of_the_conduction_band_bottom_percent": {"In 5s": 53, "S 3p": 24, "In 5p": 5, "the rest": 19}, "shares_of_the_highest_filled_state_percent": {"S 3p": 97, "In 5p": 1, "the rest": 2}, "shares_of_the_lowest_empty_state_percent": {"In 5s": 57, "S 3p": 18, "In 5p": 3, "the rest": 21}}, "structure": {"cell": {"a": 3.947, "b": 18.92, "c": 6.377}, "sites": [["In", "4a", 0, 0.1125, 0], ["In", "4a", 0, 0.3326, 0.0503], ["S", "4a", 0, 0.1019, 0.3769], ["S", "4a", 0, 0.2262, 0.7887], ["S", "4a", 0, 0.4382, 0.3229]], "relaxed_in": "r²SCAN+rVV10", "starting_structure": "a calculated one from the Alexandria database"}, "ground_state": {"method": "r²SCAN+rVV10", "program": "our DFT code", "energy_above_hull_meV_per_atom": 20, "magnetic_order": "none"}, "notes_on_the_results": {"notes": ["Part of In 5p lies far down, among the s bands, which pull its lower mark down to −12.5 eV, and can pull its centre too, which comes out at −5.46 eV, so neither is given as a value.", "The remaining notes are on the crystal's structure and ground state.", "The crystal lies 20 meV per atom above another structure of this formula, a measured one (COD 4000813) in space group I4_1/amd."]}, "run_times": {"this_property": ["Our DFT code, r²SCAN+rVV10 single point with density of states (10 atoms, 196 k-points, 1,764-point k-mesh for the density of states): 42 s on 16 vCPUs (AMD EPYC)."]}}